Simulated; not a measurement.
{"fragment": "CHCCHCHCCH", "formula": "C6H4", "face": "Rh(100)", "about": "Part of a network of reactions for the thermal atomic layer deposition of Rh on itself. The slab was cut from the crystal at rev-vdW-DF2's lattice (a = 3.811 Å), and is 7.6 Å thick, with its lowest 60% of atoms held. In rev-vdW-DF2 its surface energy is 14% above that of the lowest face that was tried, (111). In rev-vdW-DF2's tests of this slab with Cl, CO and an adatom, a finer k-mesh than the energies' moved an energy of adsorption by up to 0.01 eV (0.6%), a wider cell (where the site was the same) by 0.007 eV (0.4%), and more held layers by 0.02 eV (1.1%), where the percentages are of those energies' mean size.", "method": "Plane-wave PAW DFT. rev-vdW-DF2 made the structures and vibrations, from starts that learned potentials proposed, and r²SCAN+rVV10, optB88-vdW and RPBE are single points on those structures. optB88-vdW is close kin to rev-vdW-DF2, so their agreement shows little, and RPBE has no dispersion, so it binds large fragments too weakly. A star marks what is adsorbed. Each fragment is alone in its cell on a clean face, where a film that grows is crowded and rough. Energies are electronic, with no zero-point energy unless they say so. The slab is Rh80, with its lowest 48 atoms held, in a cell of 1.16 nm² by 25 Å, with a dipole correction. Its k-mesh is 2×2 shifted for structures and 3×3 for energies, which are extrapolated from a Gaussian smearing of 0.2 eV. Each energy had a search for lower electronic states. rev-vdW-DF2's also tested for a magnet, and the other methods have spin only where it found one. Free molecules and solids were relaxed in rev-vdW-DF2 too, in cells and meshes of their own, and each method has one cutoff for them and the slab. Atoms count as bonded within 1.22 times the sum of their covalent radii plus 0.1 Å, and hollows of different stacking aren't told apart. Wavenumbers are with the slab held still, so by the reduced mass the stretch of a bond to one of its atoms is too low, by up to about half where that atom is much the lighter.", "search": "The learned potential PET-MAD relaxed 112 starts, which were made by docking it at random sites. It then tried 96 changes to the lowest. Another learned potential relaxed 144 more starts. DFT relaxed 5 of the proposed structures.", "known_errors": ["Against 9 binding energies of H, O and small molecules on Ru, Rh and Ir, derived from measurements, the mean absolute error was 0.33 eV (29% of the mean size) in rev-vdW-DF2, 0.49 (43%) in r²SCAN+rVV10, 0.33 (29%) in optB88-vdW and 0.29 (25%) in RPBE. In rev-vdW-DF2, all of them were too strong. RPBE's error is mostly that of NH₃ and two alkanes, which it binds too weakly or not at all. In rev-vdW-DF2, 7 differences between them of over 0.2 eV (0.61 on average) were 25% off, and 100% had the right sign. So rev-vdW-DF2 missed our pass mark (0.2 eV and 25%, with differences under 50% off and 85% right in sign). Trends between faces are barely tested. No measured case had a halogen, a precursor or a large ligand, or was on Mo or a compound.", "A random 75 early fragments were searched again, about three times as hard and from another seed. In rev-vdW-DF2 that found a state over 0.1 eV lower (3% of a mean formation energy) in 6 of them, by at most 0.8 eV. The larger ones among them had had about 50 to 65 starts on PET-MAD, where later ones have 112."], "first_starts_that_became_something_else_on_PET-MAD": {"CHCCHCHCC* + H*": 4, "CHCCHCCCH* + H*": 2, "cyclo[CCHCH(CCH)CH]*": 1}, "adsorption_energy_eV": {"reaction": "CHCCHCHCCH(g) → CHCCHCHCCH*", "rev-vdW-DF2": -6.66, "r²SCAN+rVV10": -7.37, "optB88-vdW": -6.3, "RPBE": -4.73, "range": "2.64 eV, 42% of their mean size (1.07 eV without RPBE)", "signs": "agree"}, "formation_energy_eV": {"reaction": "6 CH4(g) → CHCCHCHCCH* + 10 H2(g)", "rev-vdW-DF2": 4.75, "r²SCAN+rVV10": 5.23, "optB88-vdW": 4.93, "RPBE": 7.05, "range": "2.30 eV, 42% of their mean size (0.48 eV without RPBE)", "signs": "agree"}, "desorption": {"about": "Whole, by detailed balance with an ideal gas, assuming that every collision sticks with no barrier, on 15 sites a nm². It may react sooner. The adsorbate's atoms vibrate harmonically on a rigid slab, with imaginary modes and those under 50 cm⁻¹ raised to that, which understates the entropy of what is loosely bound.", "°C": [200, 300, 400], "rev-vdW-DF2_zero_point_change_on_adsorbing_eV": 0.04, "free_energy_of_adsorption_at_10_Pa_eV": {"rev-vdW-DF2": [-5.07, -4.73, -4.39], "r²SCAN+rVV10": [-5.78, -5.43, -5.1], "optB88-vdW": [-4.71, -4.37, -4.03], "RPBE": [-3.14, -2.8, -2.46]}, "log10_rate_constant_per_s": {"rev-vdW-DF2": [-50.0, -37.6, -29.0], "r²SCAN+rVV10": [-57.6, -43.9, -34.3], "optB88-vdW": [-46.2, -34.5, -26.3], "RPBE": [-29.5, -20.7, -14.5], "range": [28.1, 23.2, 19.8], "range_without_RPBE": [11.4, 9.4, 8.0]}}, "in_rev-vdW-DF2": {"bonded": "C to 2 Rh (×4); C to 1 Rh (×2)", "bonds_to_the_slab_Å": {"C1–Rh(s)": [2.08, 2.12], "C3–Rh(s)": [1.99, 2.08], "C4–Rh(s)": [2.24], "C6–Rh(s)": [2.24], "C8–Rh(s)": [1.99, 2.08], "C9–Rh(s)": [2.08, 2.12]}, "own_bonds_Å": {"C1–C3": 1.44, "C3–C4": 1.44, "C4–C6": 1.46, "C6–C8": 1.44, "C8–C9": 1.44}, "bader_charge_e": -0.74, "bader_charges_e": {"C1": -0.23, "C3": -0.21, "C4": -0.05, "C6": -0.05, "C8": -0.21, "C9": -0.23}, "work_function_eV": {"clean": 5.37, "with_it": 4.79}, "d_band_centre_of_the_bonded_atoms_when_clean_eV": -1.69, "largest_move_of_a_slab_atom_Å": 0.15, "wavenumbers_cm-1": "170 247 299 307 323 393 396 424 458 478 545 560 645 666 681 798 878 880 996 1030 1041 1104 1223 1253 1361 1386 2922 2926 2992 3009", "poses_and_their_eV_above_it_on_the_structures_mesh": [["C to 2 Rh (×4); C to 1 Rh (×2)", 0.0], ["C to 2 Rh (×4); C to 1 Rh (×2)", 0.19], ["C to 2 Rh (×4)", 0.19], ["C to 2 Rh (×4)", 0.38]], "structure_Å": "C1 0.00 0.00 1.49; H2 -0.01 -0.51 2.46; C3 0.00 1.44 1.44; C4 -0.83 2.39 2.11; H5 -1.53 1.97 2.85; C6 -0.83 3.86 2.11; H7 -1.53 4.28 2.84; C8 0.00 4.81 1.43; C9 0.00 6.25 1.48; H10 -0.01 6.76 2.46; Rh(s) -1.36 -0.88 0.11; Rh(s) 1.28 -0.88 0.10; Rh(s) -1.53 1.81 0.07; Rh(s) 1.36 1.80 0.03; Rh(s) -1.53 4.45 0.06; Rh(s) 1.36 4.46 0.03; Rh(s) -1.36 7.13 0.11; Rh(s) 1.28 7.13 0.10"}, "run_times": ["a search for a fragment's poses with the learned potential PET-MAD (90 atoms): 675 s on 16 vCPUs (AMD EPYC).", "relaxations with a learned potential, and not DFT (90 atoms): 19 s on one shared H100.", "rev-vdW-DF2 relaxation of a slab, 6 runs (80 to 90 atoms): 67 to 540 s each on 16 vCPUs (AMD EPYC, Intel Xeon).", "rev-vdW-DF2 single point on a slab, with a search for lower electronic states, 3 runs (80 to 90 atoms): 36 to 678 s each on 16 vCPUs (AMD EPYC).", "r²SCAN+rVV10 single point on a slab, with a search for lower electronic states, 2 runs (80 to 90 atoms): 157 to 444 s each on 16 vCPUs (AMD EPYC, Intel Xeon).", "optB88-vdW single point on a slab, with a search for lower electronic states, 2 runs (80 to 90 atoms): 100 to 129 s each on 16 vCPUs (Intel Xeon).", "RPBE single point on a slab, with a search for lower electronic states, 2 runs (80 to 90 atoms): 52 to 153 s each on 16 vCPUs (AMD EPYC, Intel Xeon).", "rev-vdW-DF2 force constants of an adsorbate by finite differences in the DFT code, 2 runs (90 atoms): 600 to 622 s each on 16 vCPUs (AMD EPYC)."]}